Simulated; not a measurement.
{"formula": "Nd2Te3", "space_group": "Pnma", "property": "relaxed structure and ground state", "method": {"name": "rev-vdW-DF2", "program": "VASP 6.6.1", "in_general": "The crystal is relaxed with density functional theory in VASP, a plane-wave PAW code, using rev-vdW-DF2, a nonlocal van der Waals functional, with spin. DFT starts from a learned potential's guess (PET-MAD or PET-OMat) where that lies near the starting structure, and from the starting structure too where the guess goes far. A few collinear magnetic orders are tried wherever a moment survives, and the relaxation keeps the starting symmetry unless such an order lowers it. All this is at 0 K, for perfectly ordered crystals, without zero-point energy, spin–orbit coupling or a Hubbard U. VASP gives the energies, forces and stresses, and our own optimiser moves the atoms and the cell, with the stress corrected for the finite cutoff.", "caveats": ["Holding 4f in the core can leave false steps in formation energy against La and Lu, which keep it in the valence. We haven't measured them in rev-vdW-DF2. A frozen 4f shell overstates the lanthanides' contraction. In our r²SCAN tests against measured cells, insulators' volumes were typically 2% too large with Pr or Nd and 1 to 2% too small with Dy to Tm, against 0.5% too large with Y, La or Lu.", "Our PAW files hold the 4f electrons of Nd in the core, as those of a trivalent ion, so its 4f moments and levels are left out unless a method treats that shell by name."]}, "notes": ["Nd is calculated as trivalent, with its 4f electrons held in the core, so their moment and levels are left out.", "Holding 4f in the core can leave false steps in formation energy against La and Lu, which keep it in the valence. We haven't measured them in rev-vdW-DF2. A frozen 4f shell overstates the lanthanides' contraction. In our r²SCAN tests against measured cells, insulators' volumes were typically 2% too large with Pr or Nd and 1 to 2% too small with Dy to Tm, against 0.5% too large with Y, La or Lu."], "values": {"volume_Å3_per_atom": 32.24, "density_g_per_cm3": 6.92, "formation_energy_eV_per_atom": -1.493, "band_gap_eV": 0.0, "magnetic_order_without_4f_moments": "none"}, "structure": {"cell": {"a": 12.305, "b": 4.403, "c": 11.9}, "sites": [["Nd", "4c", 0.0176, 0.25, 0.1873], ["Nd", "4c", 0.197, 0.25, 0.4968], ["Te", "4c", 0.1198, 0.25, 0.9416], ["Te", "4c", 0.2746, 0.25, 0.1996], ["Te", "4c", 0.458, 0.25, 0.8777]], "relaxed_in": "rev-vdW-DF2", "starting_structure": "a measured one from the Crystallography Open Database", "before_relaxation": {"space_group": "Pnma", "cell": {"a": 12.186, "b": 4.387, "c": 11.869}, "sites": [["Nd", "4c", 0.0153, 0.25, 0.1876], ["Nd", "4c", 0.196, 0.25, 0.4993], ["Te", "4c", 0.1196, 0.25, 0.9431], ["Te", "4c", 0.274, 0.25, 0.2], ["Te", "4c", 0.4562, 0.25, 0.8764]]}}, "measured": ["Measured at 153 K: a = 12.186 Å, b = 4.387 Å and c = 11.869 Å (Ijjaali and Ibers, Acta Crystallographica C, 2002; COD 2012921). The relaxed volume is 1.6% larger. In the measured cell, the relaxed fractional coordinates put every atom within 0.04 Å of its measured place."], "notes_on_the_results": {"notes": ["Relaxed Nd₂Te₃: space group Pnma, 20 atoms in the primitive cell, 32.24 Å³ per atom, 6.92 g/cm³", "Neighbours: Nd1 has 7 Te (5 at 3.17, 1 at 3.18 and 1 at 3.28 Å). Nd2 has 8 Te at 3.22 to 3.66 Å. Te1 has 5 Nd (2 at 3.17, 1 at 3.18 and 2 at 3.22 Å). Te2 has 5 Nd at 3.17 to 3.66 Å. Te3 has 5 Nd (2 at 3.17, 2 at 3.24 and 1 at 3.30 Å).", "Formation energy: −1.493 eV per atom, from double hcp Nd (space group P6_3/mmc) and trigonal Te (space group P3_121).", "Magnetism: no moments survive from a start with parallel spins. Nd's 4f moment is left out, since its 4f electrons are held in the core.", "Band gap (rev-vdW-DF2): none, as the valence and conduction bands overlap, by at least 0.04 eV. The density of states at the Fermi level, averaged over about 0.1 eV, is 0.04 per eV per atom."]}, "run_times": {"this_calculation": ["The learned potential PET-OMat, first guess at the structure, which DFT may not use (20 atoms): 19 s on 4 vCPUs (Intel Xeon).", "VASP, rev-vdW-DF2 single point, 2 runs (20 atoms): 65 s (8 k-points, spin-polarised, light settings) and 87 s (32 k-points) on 32 vCPUs (AMD EPYC).", "The learned potential PET-OMat, finite-difference Hessian to precondition DFT's relaxation (20 atoms): 8 s on 4 vCPUs (Intel Xeon).", "VASP, rev-vdW-DF2 relaxation (20 atoms, 32 k-points, 3 steps): 3.9 min on 32 vCPUs (AMD EPYC).", "VASP, rev-vdW-DF2 single point with band energies (20 atoms, 32 k-points, bands at 262 k-points): 13 min on 32 vCPUs (AMD EPYC).", "Together these used 10 vCPU-hours."]}}